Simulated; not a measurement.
{"what": "The least recoil energy that knocks Al off a surface, as in sputtering and in the ion step of plasma atomic layer etching", "surface": "bare Al(100)", "kick": "It's given to the Al atom, along the outward normal.", "series": "Other records change the material, its ending, the modifier, its coverage, the kicked atoms or the angle.", "method": "Born–Oppenheimer molecular dynamics in plane-wave PAW DFT, with r²SCAN in VASP, a cutoff of 400 eV and no dipole correction. It has a shifted 2×2 mesh, Gaussian smearing of 0.2 eV, whose free energy it follows, and the PAW file Al.", "search": "The kicked atoms are given one common velocity, and the rest start still, at 0 K. Velocity Verlet moves them on VASP's forces, with no thermostat and a time step that keeps each move under about 0.1 Å. As bonds stretch, the electrons are solved again from spin-polarised starts, and a lower state is taken. A trial near the threshold then goes back to about where that state became the lower. The energy that it still gains is added to the outward motion of the kicked atoms and their ligands. A trial ends once the leading atom has turned back, or has come clear, with whatever it carries, by 2.5 Å more than the covalent radii's sum and at least 4 Å, or by 0.8 Å less once it's over the whole slab and pulled by under 0.2 eV/Å. One that does neither in 1.6 ps or 700 steps, or that nears the slab's next image, counts as not leaving. One that is clear counts as leaving if it has energy to spare. That is its kinetic energy along the normal, less the binding that remains and the numerical drift of the total energy, of which a hot molecule, or one with atoms that weren't kicked, is charged only its rise's share. The binding comes from the slab and the fragment calculated apart, each neutral and as it stands. Kicks are tried until one that takes it off and one that doesn't lie within 6%. That assumes that a stronger kick never does less, which can fail where the atom runs into others or can take them with it. Where that seemed likely, a weaker kick was tried too.", "limits": "This is one site and one direction, and counts only the first flight. What leaves is taken to be neutral, and the electrons stay in their lowest state that was found. Their total spin is free to change, which a real flight may be too quick for, and would then cost more. There are no vibrations, which would spread the threshold, and no spin–orbit coupling, which would lower it for a heavy open-shell atom. It isn't the ion energy at which sputtering begins, since an ion passes on only part of its energy, and that has to be turned outwards.", "check_against_measurements": "Three thresholds in r²SCAN were checked against electron-beam damage. A threshold's largest part is the energy to free an atom, which was checked by 24 elements' cohesive energies, without zero-point or spin–orbit terms. In r²SCAN those are a mean of 0.36 eV (6%) off, and the differences between elements 0.51 eV (25%), of which 94% have the right sign. The three thresholds meet the marks that were set beforehand, but those differences miss theirs, of 20%, so a comparison between elemental solids is rough. Al's own cohesive energy is 3.61 eV, 6.5% over the measured one (Kittel, 2005).", "slab": "Al₈₀, over 127 Å². The slab was cut from the bulk crystal, with 5 atomic layers. The lowest 2 are held at the bulk's places. Its lattice is r²SCAN+rVV10's, from our DFT code. Its free atoms were relaxed in r²SCAN in VASP, to a largest force of 0.03 eV/Å. The relaxation was local, and in this one cell, so it can miss a reconstruction of the real face.", "the_kicked_atoms": {"about": "In r²SCAN, before the kick. Bonds are judged by distance, up to 1.25 times the covalent radii's sum, but none is counted between a compound's cations, and only one for an H on a non-metal. Bader's charges scatter by about 0.1 e between like atoms.", "kicked_mass_Da": 27.0, "depth_of_the_Al_under_the_highest_atom_Å": 2.03, "bonds_to_the_rest_Å": {"Al–Al": [2.82, 2.82, 2.82, 2.82, 2.85, 2.85, 2.85, 2.85, 2.88, 2.88, 2.88, 2.88]}, "in_the_way": "Going straight, a kicked Al would pass 1.99 Å from Al 79. They're 2.85 Å apart at rest, and their covalent radii sum to 2.42. So it probably has to squeeze past, and the threshold may not be a measure of its bonds alone.", "Bader_charges_e": {"the_kicked_Al": -0.03, "mean_of_the_atoms_that_hold_it": {"Al": 0.0}}}, "trials_in_r²SCAN": [{"kick_eV": 7.105, "outcome": "the Al turned back", "after_fs": 202, "steps_calculated": 64, "highest_rise_Å": 3.85, "drift_of_the_total_energy_%_of_the_kick": 0.2}, {"kick_eV": 8.881, "outcome": "the Al turned back", "after_fs": 213, "steps_calculated": 76, "highest_rise_Å": 5.14, "drift_of_the_total_energy_%_of_the_kick": 0.1}, {"kick_eV": 11.1, "outcome": "the Al turned back", "after_fs": 257, "steps_calculated": 101, "highest_rise_Å": 7.14, "drift_of_the_total_energy_%_of_the_kick": 0.3}, {"kick_eV": 11.71, "outcome": "Al comes clear, but would fall back", "after_fs": 181, "steps_calculated": 86, "highest_rise_Å": 7.55, "kinetic_energy_along_the_normal_eV": 0.35, "binding_that_remains_eV": 0.42, "spare_eV": -0.09, "drift_of_the_total_energy_%_of_the_kick": 0.1}, {"kick_eV": 12.36, "outcome": "Al leaves", "after_fs": 141, "steps_calculated": 81, "highest_rise_Å": 7.24, "kinetic_energy_along_the_normal_eV": 1.19, "binding_that_remains_eV": 0.51, "spare_eV": 0.68, "drift_of_the_total_energy_%_of_the_kick": 0.0}, {"kick_eV": 13.76, "outcome": "Al leaves", "after_fs": 103, "steps_calculated": 74, "highest_rise_Å": 6.63, "kinetic_energy_along_the_normal_eV": 3.01, "binding_that_remains_eV": 0.46, "spare_eV": 2.55, "drift_of_the_total_energy_%_of_the_kick": 0.0}, {"kick_eV": 17.2, "outcome": "Al leaves", "after_fs": 76, "steps_calculated": 71, "highest_rise_Å": 6.37, "kinetic_energy_along_the_normal_eV": 6.93, "binding_that_remains_eV": 0.48, "spare_eV": 6.44, "drift_of_the_total_energy_%_of_the_kick": 0.0}], "the_slowest_flight_that_left": {"about": "In r²SCAN, after the kick of 12.36 eV. The rise, the kinetic energy and the pull are along the normal, for the centre of mass of the kicked atoms with any ligands that hung on them, less any that have broken away. Their moment is that within the PAW spheres, which hold only part of it.", "columns": ["fs", "rise_Å", "kinetic_energy_eV", "the_cell's_potential_energy_eV", "pull_back_eV_per_Å", "moment_μB"], "rows": [[5.79, 0.54, 11.59, 0.76, 2.94, 0.0], [11.97, 1.07, 9.18, 3.0, 5.87, 0.0], [17.89, 1.52, 6.59, 4.61, 5.11, 0.0], [26.33, 2.05, 5.08, 3.43, 0.65, 0.0], [35.3, 2.59, 5.13, 2.26, -0.16, 0.0], [42.75, 3.04, 5.01, 3.07, 0.7, 0.0], [51.96, 3.58, 4.48, 4.25, 1.16, 0.0], [60.12, 4.02, 3.94, 5.02, 1.18, 0.0], [70.64, 4.56, 3.33, 6.79, 1.09, 0.0], [80.14, 5.01, 2.87, 7.64, 1.0, 0.0], [92.55, 5.54, 2.37, 7.04, 0.87, 0.0], [106.24, 6.08, 1.94, 7.64, 0.71, 0.0], [118.74, 6.52, 1.63, 8.2, 0.66, 0.0], [135.32, 7.06, 1.29, 8.74, 0.61, 0.0]], "hardest_pull_eV_per_Å": 6.11, "at_a_rise_of_Å": 1.25, "as_Al_comes_clear": {"angle_from_the_normal_deg": 0, "kinetic_energy_of_its_sideways_motion_eV": 0.0, "kinetic_energy_of_the_slab_eV": 2.11, "largest_move_of_an_atom_of_the_slab_Å": 2.1}}, "tests_of_the_method": {"The frozen removal energy in r²SCAN on a Γ-centred 3×3 mesh": {"eV": 4.5, "difference_eV": -0.36, "difference_%": -7.4}}, "structure": {"about": "In Å, with atoms counted from 0.", "cell": [[11.281, 0.0, 0.0], [0.0, 11.281, 0.0], [0.0, 0.0, 22.0]], "symbols": ["Al", "Al", "Al", "Al", "Al", "Al", "Al", "Al", "Al", "Al", "Al", "Al", "Al", "Al", "Al", "Al", "Al", "Al", "Al", "Al", "Al", "Al", "Al", "Al", "Al", "Al", "Al", "Al", "Al", "Al", "Al", "Al", "Al", "Al", "Al", "Al", "Al", "Al", "Al", "Al", "Al", "Al", "Al", "Al", "Al", "Al", "Al", "Al", "Al", "Al", "Al", "Al", "Al", "Al", "Al", "Al", "Al", "Al", "Al", "Al", "Al", "Al", "Al", "Al", "Al", "Al", "Al", "Al", "Al", "Al", "Al", "Al", "Al", "Al", "Al", "Al", "Al", "Al", "Al", "Al"], "positions": [[1.41, 1.41, 2.0], [1.41, 4.23, 2.0], [1.41, 7.051, 2.0], [1.41, 9.871, 2.0], [4.23, 1.41, 2.0], [4.23, 4.23, 2.0], [4.23, 7.051, 2.0], [4.23, 9.871, 2.0], [7.051, 1.41, 2.0], [7.051, 4.23, 2.0], [7.051, 7.051, 2.0], [7.051, 9.871, 2.0], [9.871, 1.41, 2.0], [9.871, 4.23, 2.0], [9.871, 7.051, 2.0], [9.871, 9.871, 2.0], [2.82, 2.82, 3.994], [2.82, 5.64, 3.994], [2.82, 8.461, 3.994], [2.82, 0.0, 3.994], [5.64, 2.82, 3.994], [5.64, 5.64, 3.994], [5.64, 8.461, 3.994], [5.64, 0.0, 3.994], [8.461, 2.82, 3.994], [8.461, 5.64, 3.994], [8.461, 8.461, 3.994], [8.461, 0.0, 3.994], [0.0, 2.82, 3.994], [0.0, 5.64, 3.994], [0.0, 8.461, 3.994], [0.0, 0.0, 3.994], [4.23, 4.23, 6.074], [4.23, 7.051, 6.074], [4.23, 9.871, 6.074], [4.23, 1.41, 6.074], [7.051, 4.23, 6.074], [7.051, 7.051, 6.074], [7.051, 9.871, 6.074], [7.051, 1.41, 6.074], [9.871, 4.23, 6.074], [9.871, 7.051, 6.074], [9.871, 9.871, 6.074], [9.871, 1.41, 6.074], [1.41, 4.23, 6.074], [1.41, 7.051, 6.074], [1.41, 9.871, 6.074], [1.41, 1.41, 6.074], [5.64, 5.64, 8.151], [5.64, 8.461, 8.151], [5.64, 0.0, 8.151], [5.64, 2.82, 8.151], [8.461, 5.64, 8.151], [8.461, 8.461, 8.151], [8.461, 0.0, 8.151], [8.461, 2.82, 8.151], [0.0, 5.64, 8.151], [0.0, 8.461, 8.151], [0.0, 0.0, 8.151], [0.0, 2.82, 8.151], [2.82, 5.64, 8.151], [2.82, 8.461, 8.151], [2.82, 0.0, 8.151], [2.82, 2.82, 8.151], [7.051, 7.051, 10.186], [7.051, 9.871, 10.186], [7.051, 1.41, 10.186], [7.051, 4.23, 10.186], [9.871, 7.051, 10.186], [9.871, 9.871, 10.186], [9.871, 1.41, 10.186], [9.871, 4.23, 10.186], [1.41, 7.051, 10.186], [1.41, 9.871, 10.186], [1.41, 1.41, 10.186], [1.41, 4.23, 10.186], [4.23, 7.051, 10.186], [4.23, 9.871, 10.186], [4.23, 1.41, 10.186], [4.23, 4.23, 10.186]], "held_atoms": [0, 1, 2, 3, 4, 5, 6, 7, 8, 9, 10, 11, 12, 13, 14, 15, 16, 17, 18, 19, 20, 21, 22, 23, 24, 25, 26, 27, 28, 29, 30, 31], "kicked_atoms": [48], "direction_of_the_kick": [0, 0, 1], "moves_of_over_0.2_Å_by_the_end_of_the_trial_at_12.36_eV": {"Al 48": [0.0, 0.0, 7.24], "Al 50": [0.0, 0.0, -0.27], "Al 56": [0.0, 0.0, -0.27], "Al 64": [0.97, 0.97, 1.58], "Al 65": [-0.04, -0.05, -0.29], "Al 66": [-0.04, 0.05, -0.29], "Al 67": [0.97, -0.97, 1.58], "Al 68": [-0.05, -0.04, -0.29], "Al 71": [-0.05, 0.04, -0.29], "Al 72": [0.05, -0.04, -0.29], "Al 75": [0.05, 0.04, -0.29], "Al 76": [-0.97, 0.97, 1.58], "Al 77": [0.04, -0.05, -0.29], "Al 78": [0.04, 0.05, -0.29], "Al 79": [-0.97, -0.97, 1.58]}}, "run_times": ["r²SCAN relaxation in VASP (80 atoms): 1,183 s on 32 vCPUs (Intel Xeon).", "single point in VASP (r²SCAN), 8 runs (79 to 80 atoms): 179 to 876 s each on 32 vCPUs (AMD EPYC, Intel Xeon).", "single points of a free atom or molecule in VASP, in several spin states (r²SCAN) (1 atoms): 30 s on 16 vCPUs (AMD EPYC).", "a leg of a r²SCAN trajectory in VASP, 11 runs (80 atoms): 558 to 4,936 s each on 32 vCPUs (AMD EPYC, Intel Xeon).", "single points in VASP (r²SCAN, r²SCAN+rVV10, PBEsol, RPBE), 2 runs (79 to 80 atoms): 201 to 345 s each on 32 vCPUs (AMD EPYC).", "single points of a free atom or molecule in VASP, in several spin states (r²SCAN, r²SCAN+rVV10, PBEsol, RPBE) (1 atoms): 40 s on 16 vCPUs (AMD EPYC).", "r²SCAN single point in VASP, with Bader's charges by critic2 (80 atoms): 240 s on 32 vCPUs (AMD EPYC)."]}